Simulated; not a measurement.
{"material": "amorphous SiO₂/largely crystalline HfO₂ with an oxide layer of 75% Mo and 25% V", "family": "dipole layers between amorphous silica and largely crystalline hafnia", "design": {"dopant": "V", "codopant": "Mo", "share": 75}, "added_cations_1e14_per_cm2": {"Mo": 5.44, "V": 1.81}, "method": "Learned potentials made this structure. NEP89 quenched the two films, and PET-MAD relaxed them, and then, with every mass set to 25 u, melted the middle of the stack at 5000 K, held it at 3200 K for 4.5 ps, cooled it to 1400 K in 9 ps and then to 100 K, and relaxed it. r²SCAN at 500 eV (PAW, Γ point, dipole correction) then relaxed it for up to 12 steps, towards 0.12 eV/Å. Atoms tagged 0 stayed where the potentials put them, and those tagged 2 moved as one body. The undoped stacks' and crystalline oxides' values were calculated beforehand in the DFT code, with the same PAW files. A threshold shift is the vacuum step of a blank, which is the same stack with a layer of HfO₂, less this stack's.", "check_against_measurements": "This method missed its check: for six elements, differences between mean shifts were 0.32 V off, where 0.25 was allowed and predicting no change gives 0.44. That supports a large change's direction, and not its size. The other quantities are unchecked. No measured shift was compared for Mo. No measured shift was compared for V.", "limits": "There is no silicon channel, gate metal or fixed charge, and the layer was put at the interface by hand. The potentials have no explicit long-range electrostatics. PET-MAD's energies favour large dipoles more than r²SCAN's do, so it probably exaggerates differences between layers. The slab's free faces can set its gap. The melt's height is fixed by an assumed volume for each oxide, which the added thickness mostly repeats.", "note": "This is one small glass. Its step scatters from glass to glass by 0.6 to 1.2 V, depending on the layer, so only the mean of many is a prediction. A state's shares are as the DFT code divides it among the atoms, and another division would give other shares.", "zero_of_the_shifts": "The blank only adds HfO₂ to HfO₂, which should shift nothing, yet its vacuum step lies 0.26 ± 0.05 V from that of the stack with no layer, for an unknown cause. So the zero of these shifts is unsure by about that much, and those from the blank were mostly more negative than the measured ones. This layer's mean shift is negative from the blank and positive from the stack with no layer, so the calculation doesn't show which way it moves a threshold.", "threshold_shift_of_all_cells_V": {"mean": -0.216, "standard_error": 0.086, "cells": 121, "mean_from_the_stack_with_no_layer": 0.033}, "r2SCAN": {"vacuum_step_hafnia_less_silica_eV": 0.1, "slab_gap_eV": 1.232, "highest_filled_state_shares": {"Si": 0.0, "O": 0.94, "Hf": 0.06, "V": 0.0, "Mo": 0.0}, "lowest_empty_state_shares": {"Si": 0.02, "O": 0.23, "Hf": 0.0, "V": 0.74, "Mo": 0.0}, "threshold_shift_V": -1.26, "largest_force_left_eV_per_angstrom": 0.293, "dopants": {"Mo": {"effective_coordination_number": 3.92, "oxygen_bond_angstrom": 1.786, "share_of_its_oxygens_on_Si": 0.08, "share_of_its_oxygens_on_Hf": 0.62}, "V": {"effective_coordination_number": 3.55, "oxygen_bond_angstrom": 1.707, "share_of_its_oxygens_on_Si": 0.5, "share_of_its_oxygens_on_Hf": 0.25}}, "Si_O_Si_bridges": 42, "oxygens_on_one_Si": 12, "O_O_bonds": 0}, "structure_from_the_learned_potentials": {"cell_angstrom": [10.5, 10.5, 31.0], "elements": "Si Si O O Si O Si O Si Si O O O O O O Si O O Si O O Si O O O O O Si O O O O Si O O Si Si O O Si O Si Si O O Si Si O O O O O O Si O O O O O O O Si O O Si O Si Si O O Si O O O O O O Hf O Hf O O O Hf O O O O O O O Hf O O Hf O O O Hf O Hf Hf Hf Hf O Hf O Hf Hf O Hf O O O O O Hf O O Hf Hf O O Hf Hf O O O O O O O O O Hf Hf O O O Hf O Hf Hf V O O O O O V O Mo O Mo O O O O O O O O O O O O Mo O O Mo O O Mo Mo", "tags": "0101000011100001110111100100111111100110000111000101011000111001111011102221111221112111112212221111212212212112212121122121211112111222112111121111111111111111111111111111111", "positions_angstrom": [[4.026, 0.804, 6.15], [6.729, 1.381, 12.4], [7.85, 9.579, 5.304], [7.7, 7.005, 9.757], [6.425, 9.243, 6.062], [7.815, 1.216, 8.518], [9.622, 6.257, 5.98], [5.628, 2.714, 8.798], [8.698, 8.09, 10.369], [2.822, 2.584, 10.833], [8.233, 5.381, 12.236], [0.784, 2.546, 5.459], [5.471, 4.987, 5.511], [0.204, 5.222, 5.279], [9.85, 6.064, 7.598], [5.085, 7.605, 9.452], [6.948, 2.159, 9.558], [1.691, 9.46, 9.065], [6.724, 6.075, 7.572], [6.275, 6.542, 9.085], [0.029, 4.58, 9.856], [3.598, 3.784, 10.119], [0.284, 4.092, 11.39], [9.876, 7.841, 5.633], [8.093, 5.905, 5.47], [8.455, 8.21, 12.034], [2.8, 4.302, 5.399], [1.184, 4.244, 7.472], [8.092, 3.835, 11.754], [3.903, 9.921, 10.402], [1.462, 6.596, 8.739], [2.229, 1.608, 9.677], [9.035, 2.547, 14.613], [4.772, 4.052, 9.065], [5.698, 5.181, 9.736], [3.598, 0.368, 7.684], [8.024, 10.09, 8.428], [2.322, 7.465, 12.566], [6.081, 8.996, 11.424], [4.524, 2.376, 5.994], [1.084, 0.961, 5.763], [5.212, 10.276, 5.678], [9.383, 9.387, 5.874], [7.184, 9.207, 12.553], [9.57, 3.176, 11.871], [3.008, 0.803, 14.274], [1.238, 4.073, 5.86], [2.177, 0.593, 8.473], [4.113, 4.438, 7.651], [5.523, 0.951, 13.383], [6.049, 7.687, 5.663], [3.738, 8.273, 12.629], [2.629, 0.649, 5.282], [8.31, 9.567, 9.899], [7.278, 8.476, 15.327], [6.734, 9.429, 7.664], [9.28, 9.691, 7.479], [1.032, 0.646, 7.35], [6.418, 1.272, 10.807], [1.572, 3.204, 11.573], [2.316, 7.572, 10.889], [10.432, 10.447, 5.181], [4.257, 4.004, 6.094], [8.558, 7.494, 14.857], [7.717, 3.454, 10.187], [1.325, 7.971, 9.617], [10.27, 7.836, 10.215], [0.467, 5.274, 8.492], [4.118, 1.74, 13.546], [7.113, 2.927, 12.688], [7.812, 0.186, 12.667], [6.55, 6.152, 5.977], [5.617, 9.684, 25.007], [8.082, 8.265, 23.664], [3.067, 9.808, 25.12], [7.063, 9.882, 21.399], [9.223, 4.954, 20.475], [0.382, 1.119, 23.037], [8.132, 3.018, 20.299], [0.09, 9.836, 25.163], [9.918, 1.261, 24.81], [2.659, 6.071, 13.453], [0.387, 8.102, 23.185], [7.461, 9.86, 16.081], [9.685, 4.599, 24.677], [9.538, 0.15, 20.888], [3.721, 6.783, 17.088], [1.822, 7.071, 18.823], [4.097, 4.15, 16.898], [0.36, 4.573, 22.95], [3.178, 6.465, 25.048], [8.107, 4.413, 23.493], [0.866, 1.105, 20.853], [0.682, 2.924, 24.957], [8.551, 6.291, 25.138], [6.838, 9.869, 23.437], [4.68, 3.211, 21.084], [8.806, 10.185, 18.308], [5.457, 5.004, 22.977], [5.133, 7.961, 17.718], [5.646, 1.209, 23.201], [7.87, 6.259, 19.728], [4.322, 8.147, 24.558], [2.011, 2.92, 23.431], [6.693, 0.476, 17.589], [2.834, 8.174, 23.144], [1.723, 9.871, 23.514], [7.113, 1.424, 19.526], [4.373, 0.961, 24.811], [5.562, 1.478, 21.103], [6.866, 6.566, 21.535], [9.744, 7.94, 24.715], [0.491, 6.351, 25.019], [5.515, 8.313, 22.9], [2.912, 4.712, 23.203], [1.793, 2.843, 21.366], [5.899, 1.651, 25.819], [5.178, 5.14, 20.93], [4.518, 10.239, 21.218], [8.769, 2.871, 25.519], [7.048, 6.239, 23.62], [0.634, 4.464, 20.759], [8.157, 0.781, 24.089], [10.11, 2.581, 20.162], [4.441, 4.848, 24.712], [9.58, 6.726, 13.093], [8.902, 8.05, 20.142], [3.057, 1.466, 16.893], [8.462, 6.457, 17.858], [3.598, 2.925, 24.882], [1.622, 9.723, 21.406], [3.75, 5.174, 19.331], [5.759, 2.032, 16.585], [5.67, 6.677, 24.995], [2.852, 1.056, 23.29], [1.805, 6.375, 23.45], [8.232, 5.77, 16.114], [1.499, 3.489, 14.319], [6.13, 4.204, 25.499], [8.232, 1.855, 17.204], [2.4, 7.997, 20.612], [1.788, 5.419, 16.167], [5.445, 8.556, 20.813], [6.959, 2.718, 24.579], [5.239, 3.5, 15.937], [4.413, 3.11, 14.366], [3.757, 8.814, 19.183], [1.456, 6.313, 21.297], [0.825, 7.812, 13.1], [0.453, 5.379, 12.358], [4.452, 8.552, 10.922], [6.494, 7.394, 16.256], [3.41, 0.352, 18.16], [4.062, 7.022, 21.135], [2.606, 5.639, 18.105], [10.034, 5.577, 14.72], [7.313, 2.471, 21.905], [5.892, 6.925, 19.256], [1.887, 0.538, 19.159], [0.418, 10.304, 14.478], [2.055, 9.62, 16.56], [6.524, 9.359, 19.018], [6.544, 8.67, 13.903], [6.674, 4.557, 15.831], [9.483, 4.25, 16.813], [3.693, 1.932, 11.995], [1.285, 4.527, 18.769], [8.383, 9.727, 19.918], [0.576, 1.651, 16.461], [6.783, 4.474, 19.768], [1.631, 0.407, 15.472], [4.619, 1.234, 19.044], [4.849, 9.916, 17.108], [9.491, 2.567, 16.231], [1.378, 5.156, 14.483]]}, "structure_after_r2SCAN": {"cell_angstrom": [10.5, 10.5, 31.0], "elements": "Si Si O O Si O Si O Si Si O O O O O O Si O O Si O O Si O O O O O Si O O O O Si O O Si Si O O Si O Si Si O O Si Si O O O O O O Si O O O O O O O Si O O Si O Si Si O O Si O O O O O O Hf O Hf O O O Hf O O O O O O O Hf O O Hf O O O Hf O Hf Hf Hf Hf O Hf O Hf Hf O Hf O O O O O Hf O O Hf Hf O O Hf Hf O O O O O O O O O Hf Hf O O O Hf O Hf Hf V O O O O O V O Mo O Mo O O O O O O O O O O O O Mo O O Mo O O Mo Mo", "tags": "0101000011100001110111100100111111100110000111000101011000111001111011102221111221112111112212221111212212212112212121122121211112111222112111121111111111111111111111111111111", "positions_angstrom": [[4.026, 0.804, 6.15], [6.813, 1.24, 12.38], [7.85, 9.579, 5.304], [7.762, 6.944, 9.761], [6.425, 9.243, 6.062], [7.815, 1.216, 8.518], [9.622, 6.257, 5.98], [5.628, 2.714, 8.798], [8.748, 8.056, 10.36], [2.872, 2.521, 10.887], [8.291, 5.27, 12.379], [0.784, 2.546, 5.459], [5.471, 4.987, 5.511], [0.204, 5.222, 5.279], [9.85, 6.064, 7.598], [5.162, 7.63, 9.433], [6.944, 2.15, 9.57], [1.742, 9.448, 9.058], [6.724, 6.075, 7.572], [6.319, 6.528, 9.094], [0.008, 4.5, 9.8], [3.652, 3.724, 10.171], [0.317, 4.044, 11.338], [9.876, 7.841, 5.633], [8.093, 5.905, 5.47], [8.548, 8.102, 12.026], [2.8, 4.302, 5.399], [1.184, 4.244, 7.472], [8.136, 3.751, 11.83], [4.048, 9.929, 10.428], [1.486, 6.566, 8.748], [2.293, 1.554, 9.71], [9.17, 1.52, 14.731], [4.77, 4.047, 9.074], [5.693, 5.185, 9.734], [3.598, 0.368, 7.684], [8.024, 10.09, 8.428], [2.409, 7.43, 12.527], [6.136, 8.811, 11.547], [4.524, 2.376, 5.994], [1.084, 0.961, 5.763], [5.212, 10.276, 5.678], [9.383, 9.387, 5.874], [7.284, 9.065, 12.619], [9.628, 3.12, 11.879], [3.168, 0.56, 14.356], [1.238, 4.073, 5.86], [2.177, 0.593, 8.473], [4.113, 4.438, 7.651], [5.589, 0.732, 13.298], [6.049, 7.687, 5.663], [3.792, 8.278, 12.624], [2.629, 0.649, 5.282], [8.308, 9.519, 9.886], [7.633, 8.28, 15.398], [6.734, 9.429, 7.664], [9.28, 9.691, 7.479], [1.032, 0.646, 7.35], [6.447, 1.212, 10.794], [1.584, 3.137, 11.54], [2.45, 7.562, 10.833], [10.432, 10.447, 5.181], [4.257, 4.004, 6.094], [8.857, 7.322, 14.828], [7.697, 3.424, 10.262], [1.385, 7.956, 9.61], [10.327, 7.838, 10.19], [0.467, 5.274, 8.492], [4.222, 1.542, 13.599], [7.224, 2.762, 12.757], [7.902, 0.053, 12.606], [6.55, 6.152, 5.977], [6.376, 9.12, 25.152], [8.841, 7.7, 23.81], [3.826, 9.243, 25.266], [7.8, 9.341, 21.525], [9.923, 4.45, 20.529], [1.124, 0.549, 23.181], [8.819, 2.509, 20.427], [0.849, 9.271, 25.309], [10.677, 0.696, 24.956], [2.759, 6.067, 13.436], [1.142, 7.529, 23.332], [7.921, 9.619, 16.189], [10.444, 4.034, 24.823], [10.279, -0.451, 20.885], [4.372, 6.243, 17.256], [2.505, 6.516, 19.018], [4.488, 3.662, 17.101], [1.104, 4.017, 23.093], [3.937, 5.901, 25.193], [8.865, 3.848, 23.639], [1.555, 0.563, 21.048], [1.441, 2.36, 25.102], [9.31, 5.726, 25.284], [7.597, 9.305, 23.583], [5.376, 2.634, 21.24], [9.385, 9.81, 18.32], [6.225, 4.427, 23.126], [5.669, 7.532, 17.906], [6.405, 0.644, 23.347], [8.535, 5.724, 19.788], [5.08, 7.583, 24.704], [2.77, 2.356, 23.577], [7.181, 0.135, 17.784], [3.593, 7.61, 23.29], [2.482, 9.306, 23.659], [7.803, 0.86, 19.729], [5.132, 0.396, 24.957], [6.265, 0.904, 21.271], [7.591, 6.008, 21.635], [10.502, 7.375, 24.861], [1.25, 5.786, 25.165], [6.28, 7.747, 23.049], [3.671, 4.148, 23.349], [2.506, 2.305, 21.515], [6.658, 1.087, 25.964], [5.876, 4.56, 21.102], [5.24, 9.665, 21.358], [9.528, 2.306, 25.665], [7.806, 5.675, 23.766], [1.328, 3.92, 20.915], [8.916, 0.216, 24.235], [10.78, 2.056, 20.422], [5.2, 4.284, 24.858], [9.765, 6.649, 13.058], [9.464, 7.565, 20.037], [3.578, 1.07, 17.034], [8.947, 5.785, 17.826], [4.357, 2.36, 25.027], [2.338, 9.183, 21.56], [4.421, 4.647, 19.528], [6.269, 1.676, 16.594], [6.429, 6.112, 25.14], [3.61, 0.492, 23.435], [2.564, 5.81, 23.595], [8.521, 5.493, 16.034], [1.755, 3.387, 14.26], [6.889, 3.639, 25.644], [8.697, 1.646, 17.51], [3.11, 7.449, 20.777], [2.25, 5.158, 16.246], [6.199, 7.99, 20.975], [7.718, 2.153, 24.725], [5.604, 3.111, 16.024], [4.643, 2.816, 14.51], [4.362, 8.338, 19.313], [2.196, 5.742, 21.46], [0.913, 7.835, 12.957], [0.538, 5.376, 12.195], [4.514, 8.521, 10.924], [6.979, 7.115, 16.332], [4.018, -0.087, 18.244], [4.8, 6.484, 21.264], [3.285, 5.075, 18.284], [10.435, 5.589, 14.73], [8.024, 1.967, 22.036], [6.601, 6.495, 19.35], [2.59, 0.097, 19.339], [0.852, 9.653, 14.918], [2.674, 9.239, 16.835], [7.115, 8.936, 19.094], [6.792, 8.558, 14.04], [6.934, 4.261, 15.836], [9.782, 3.8, 16.223], [3.69, 1.889, 12.105], [1.946, 3.963, 18.894], [9.01, 9.28, 19.922], [0.994, 1.299, 16.523], [7.435, 3.948, 19.891], [2.061, -0.038, 15.738], [5.346, 0.725, 19.101], [5.396, 9.486, 17.193], [9.801, 2.042, 16.198], [1.701, 5.034, 14.61]]}, "run_times": ["melt and quench of 2 cells with the learned potential PET-MAD, 64 runs (175 atoms): 3,344 to 6,126 s each on 4 vCPUs (AMD EPYC, Intel Xeon).", "r²SCAN relaxation, 128 runs (175 atoms): 108 to 1,922 s each on 16 vCPUs (AMD EPYC, Intel Xeon).", "HSE06 single point, 3 runs (175 atoms): 608 to 1,364 s each on 16 vCPUs (AMD EPYC, Intel Xeon)."]}